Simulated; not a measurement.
{"formula": "Ce2O3", "space_group": "P-3m1", "property": "the gap in a hybrid made for molecules, with unscreened exchange at long range", "method": {"name": "a long-range corrected hybrid, starting from the crystal as relaxed in r²SCAN+U (U = 1 eV on Ce)", "program": "dft", "settings": {"hybrid": "CAM-B3LYP"}, "run_in": "CAM-B3LYP", "as_run": ["The DFT code calculated the crystal as relaxed in r²SCAN+U, with no atom moved and in its magnetic order, in CAM-B3LYP, which has 19% exact exchange at short range and 65% at long range, with parameters fitted to molecules."], "in_general": "CAM-B3LYP (Yanai et al., 2004) and LC-ωPBE (Vydrov and Scuseria, 2006) lack a crystal's screening. Spin–orbit coupling and zero-point motion are left out. Allowing for those, in our tests CAM-B3LYP's gaps were 1 to 3 eV too wide in semiconductors and main-group oxides, and LC-ωPBE's 4 to 5, reaching 5 and 7 with partly filled d shells. CAM-B3LYP was within about 1 eV in alkali halides and alkaline-earth fluorides. The DFT code gives the levels and the moments. Our own scripts find the band edges, taking levels between the k-mesh's points from a like hybrid of shorter range.", "caveats": ["A structure of 1926 has it in P321. This is the accepted one, in P-3m1."]}, "notes": ["The DFT code calculated the crystal as relaxed in r²SCAN+U, with no atom moved and in its magnetic order, in CAM-B3LYP, which has 19% exact exchange at short range and 65% at long range, with parameters fitted to molecules."], "structure": {"cell": {"a": 3.877, "c": 6.091}, "sites": [["Ce", "2d", "1/3", "2/3", 0.2458], ["O", "1a", 0, 0, 0], ["O", "2d", "1/3", "2/3", 0.6457]], "relaxed_in": "r²SCAN+U (U = 1 eV on Ce)", "starting_structure": "a calculated one from the Materials Project"}, "values": {"band_gap_by_CAM-B3LYP_in_eV": 6.39}, "notes_on_the_results": {"notes": ["Band gap (CAM-B3LYP): 6.39 eV, indirect, from Γ to K. The least direct gap is 6.47 eV, at K. r²SCAN+U's own gap is 1.33 eV, and direct.", "Moments in CAM-B3LYP: Ce 0.93 (0.92 before) μB, with a net moment of 0.00 μB per formula unit."]}, "run_times": {"this_calculation": ["CAM-B3LYP single point (5 atoms, 108 k-points, spin-polarised): 63 s on 16 vCPUs (Intel Xeon).", "The DFT code, double-range-separated hybrid single point with band energies (5 atoms, 108 k-points, bands at 2 k-points, spin-polarised): 34 s on 16 vCPUs (AMD EPYC).", "Together these used 26 vCPU-minutes."]}}